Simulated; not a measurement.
{"conductor": "MoSi2 (C11b)", "boundary": "(312) twin boundary", "disorientation_deg": 47, "series": ["The resistance of grain boundaries in MoSi2 (C11b): twins by 180° about the boundary's normal", "The resistance of the (312) twin boundary in C11b conductors"], "method": "Landauer transmission at zero bias between two semi-infinite perfect crystals, from plane-wave PAW DFT in our DFT code, in r²SCAN, PBEsol and LAK (the meta-GGA of Lebeda, Aschebrock and Kümmel), all on one structure. The junction's potential comes from a slab of 212 atoms, with about 25 Å or more of each crystal, k-points that span 38 Å or more, a Gaussian smearing of 0.1 eV and no search for lower electronic states. The program then solved that slab again with Fermi–Dirac occupations at 300 K, on k-points that it chose for an error of 1% in the resistance (210 inequivalent ones in r²SCAN, where the table of runs counts the first run's). Each crystal's potential comes from a bulk run of its own. The plane waves fade out smoothly around 450 eV in r²SCAN, 300 eV in PBEsol and 570 eV in LAK. The conductance per area, G, is averaged over the electrons' energies at 300 K, with the atoms at rest, and is summed over 1,694 inequivalent k-points in r²SCAN, which the program refined. With G₁ and G₂ the perfect crystals' ballistic conductances, the specific resistance is 1/G − (1/G₁ + 1/G₂)/2, a formula that takes the arriving electrons' directions to be randomised. 1 fΩ m² is 10⁻¹⁵ Ω m².", "structure_found_by": "The clean boundary is flat, ordered and at 0 K. 1,190 trials on interatomic potentials, ranked by the learned potential PET-MAD, proposed its forms, at the crystal's own composition. r²SCAN relaxed the best in a periodic bicrystal, whose boundaries are about 13 Å apart, and this is the lowest that ended soundly, or the simplest that ties with it. It was then set between two perfect crystals at r²SCAN's lattice, which were held at the offset of that bicrystal's grains, and r²SCAN relaxed the 19 Å between them again, in a slab with about 7 Å or more of each.", "tests": "On 15 ordered grain boundaries in 11 conductors, 25 Å of each crystal in the slab changed the resistance by at most 0.5%. Relaxing a region about 10 Å thicker around each of those boundaries changed its resistance by at most 2%. As a second code, SIESTA with TBtrans repeated 200 of our smaller ordered boundaries in PBEsol, on the same structures and by the same formula. Of those, 95 had a guest, and 183 were drawn at random. It gave no result on 2 more. Our DFT code's whole resistance differed from SIESTA's by a median 1.3%, and by at most 20%.", "lab_check": "We found no usable measurement of the resistance of a boundary or fault in such a compound. On elemental metals' clean boundaries this method missed its lab check, as in earlier studies, since real polycrystals resisted up to several times as much.", "doubts": ["Some of these results are doubtful; see the notes after them."], "results": {"r²SCAN": {"specific_resistance_fOhm_m2": 7.36, "conductance_per_fOhm_m2": 0.06383, "perfect_crystal's_ballistic_conductance_per_fOhm_m2": 0.12, "percent_of_channels_reflected": 47.0, "program's_estimate_of_the_k_sum's_error_in_the_conductance_percent": 0.6}, "PBEsol": {"specific_resistance_fOhm_m2": 7.3, "conductance_per_fOhm_m2": 0.0672, "perfect_crystal's_ballistic_conductance_per_fOhm_m2": 0.132, "percent_of_channels_reflected": 49.0, "program's_estimate_of_the_k_sum's_error_in_the_conductance_percent": 0.6}, "LAK": {"specific_resistance_fOhm_m2": 7.8, "conductance_per_fOhm_m2": 0.05885, "perfect_crystal's_ballistic_conductance_per_fOhm_m2": 0.109, "percent_of_channels_reflected": 45.9, "program's_estimate_of_the_k_sum's_error_in_the_conductance_percent": 0.6}}, "range_across_methods_as_percent_of_their_mean": 6.7, "resistivity_that_one_such_boundary_across_a_line_every_10_nm_would_add_uOhm_cm": {"r²SCAN": 73.6, "PBEsol": 73.0, "LAK": 78.0}, "copper_calculated_likewise": {"boundary": "Σ5 (210)[001] symmetric tilt boundary", "specific_resistance_fOhm_m2": {"r²SCAN": 0.142, "PBEsol": 0.14, "LAK": 0.146}, "this_boundary's_over_that": {"r²SCAN": 52, "PBEsol": 52, "LAK": 53}}, "the_boundary": {"about": "In r²SCAN, for the clean boundary in the periodic bicrystal. A bond joins unlike atoms within 3.28 Å. An atom is disturbed if its neighbours lie, as a root mean square, over a tenth of the shortest bond from their places in either grain.", "lattice_constants_A": [3.202, 3.202, 7.818], "energy_J_m2": 2.156, "excess_volume_A3_per_A2": 0.33, "repeat's_area_A2": 40.9, "the_boundary's_plane_is": "a glide plane", "disturbed_atoms_per_nm2": 44.0, "net_bonds_missing_per_nm2": 14.7, "shortest_distances_A": {"bicrystal": {"Mo–Mo": 3.12, "Mo–Si": 2.42, "Si–Si": 2.42}, "bulk": {"Mo–Mo": 3.2, "Mo–Si": 2.6, "Si–Si": 2.58}}}, "its_electrons": {"method": "r²SCAN", "percent_reflected_at_0.15_eV_below_the_Fermi_level_at_it_and_0.15_eV_above": [66, 47, 48], "least_and_most_Bader_charge_e": {"between_the_crystals": {"Mo": [0.1, 0.26], "Si": [-0.15, -0.05]}, "in_the_lower_crystal": {"Si": -0.08, "Mo": 0.16}}}, "structure": {"repeat_in_the_plane_A": [[4.5174, 0.0, 0.0], [-0.0213, 9.0507, 0.0]], "lower_crystal": {"fills_the_heights_below_A": 3.432, "vectors_A": [[-4.5174, 0.0, 0.0], [0.0213, -9.0507, 0.0], [-1.1347, 2.829, 0.9801]], "atoms_A": [["Mo", -0.016, 6.788, 6.534], ["Si", -2.284, 5.65, 7.191], ["Si", -4.513, 4.533, 7.837]]}, "atoms_between_A": [["Mo", 3.363, 7.353, 3.588], ["Si", -0.001, 2.267, 3.914], ["Si", 1.097, 6.215, 4.249], ["Mo", 2.251, 1.128, 4.572], ["Si", 3.38, 5.095, 4.895], ["Si", 4.5, -0.007, 5.234], ["Mo", 1.111, 3.956, 5.54], ["Si", 2.244, 7.924, 5.879], ["Si", 3.362, 2.82, 6.212], ["Mo", -0.029, 6.791, 6.513], ["Si", 1.134, 1.701, 6.865], ["Si", 2.22, 5.655, 7.196], ["Mo", 3.387, 0.56, 7.522], ["Si", -0.006, 4.524, 7.814], ["Si", 1.091, 8.482, 8.185], ["Mo", 2.243, 3.393, 8.467], ["Si", 3.378, 7.347, 8.809], ["Si", 4.485, 2.279, 9.159], ["Mo", 1.106, 6.227, 9.425], ["Si", 2.278, 1.107, 9.825], ["Si", 3.362, 5.093, 10.096], ["Mo", -0.012, 9.032, 10.48], ["Si", 1.085, 4.035, 10.769], ["Si", 2.213, 7.83, 11.062], ["Mo", 3.334, 2.857, 11.372], ["Si", 1.052, 1.869, 11.853], ["Si", 4.408, 6.882, 11.991], ["Mo", 2.202, 5.654, 12.288], ["Si", 4.352, 4.593, 12.989], ["Si", 4.362, 0.068, 13.146], ["Mo", 2.213, 1.128, 13.846], ["Si", 4.419, 2.357, 14.143], ["Si", 1.042, 6.394, 14.281], ["Mo", 3.323, 7.382, 14.763], ["Si", 2.223, 3.305, 15.072], ["Si", 1.075, 8.56, 15.365], ["Mo", -0.002, 4.507, 15.654], ["Si", 3.373, 0.567, 16.038], ["Si", 2.268, 5.632, 16.309], ["Mo", 1.116, 1.702, 16.709], ["Si", 4.475, 6.804, 16.975], ["Si", 3.388, 2.822, 17.325], ["Mo", 2.233, 7.918, 17.667], ["Si", 1.101, 3.957, 17.949], ["Si", 0.004, -0.002, 18.32], ["Mo", 3.377, 5.085, 18.612], ["Si", 2.231, 1.13, 18.938], ["Si", 1.123, 6.227, 19.27], ["Mo", -0.018, 2.266, 19.621], ["Si", 3.351, 7.345, 19.922], ["Si", 2.254, 3.398, 20.255], ["Mo", 1.1, 8.481, 20.594], ["Si", 4.489, 4.518, 20.9], ["Si", 3.39, 0.57, 21.239], ["Mo", 2.24, 5.654, 21.562], ["Si", 1.107, 1.69, 21.885], ["Si", -0.012, 6.792, 22.22], ["Mo", 3.373, 2.827, 22.546]], "upper_crystal": {"fills_the_heights_above_A": 22.703, "vectors_A": [[4.5174, 0.0, 0.0], [-0.0213, 9.0507, 0.0], [1.1347, -2.829, 0.9801]], "atoms_A": [["Mo", -0.005, 2.263, 19.601], ["Si", 2.263, 3.4, 20.258], ["Si", 4.492, 4.518, 20.904]]}}, "notes_on_the_results": {"doubts": ["In r²SCAN, PBEsol and LAK: a crystal has few channels. "]}, "run_times": ["r²SCAN relaxation between two leads, in our DFT code (100 atoms): 11 s on one H200.", "r²SCAN transmission in our DFT code (212 atoms): 595 s on one H200.", "PBEsol transmission in our DFT code (212 atoms): 383 s on one H200.", "LAK transmission in our DFT code (212 atoms): 2,686 s on one H100."]}